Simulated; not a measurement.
{"formula": "C16H14MnN8", "space_group": "P2_1/c", "property": "magnetic ordering temperature, exchange couplings and magnons", "method": {"name": "r²SCAN+rVV10 fit to collinear orders' energies, with a classical Monte Carlo", "program": "The DFT code and UppASD 6.0.2", "known_error": "On insulators in our tests, it came within a quarter of the measured ordering temperature for 8 of 17, and was mostly too high."}, "notes": ["The couplings are from the energies of collinear orders, with the relaxed crystal held. 11 runs were made, in cells of up to 156 atoms. The k-meshes have 6 to 12 points.", "The Curie–Weiss temperature is much rougher than an ordering temperature, and can have the wrong sign where couplings compete.", "A coupling's neighbours are the number of such pairs that an atom of its first site has, on average.", "With the same couplings, quantum spins S would have mean-field and Curie–Weiss temperatures (S + 1)/S times as large as these classical ones.", "For Cr, Mn, Fe and Ni, r²SCAN's couplings are about 1.2 to 2.2 times too strong (judging by Alaei et al., arXiv:2504.15764). Classical spins order too low, which partly hides that in the temperature.", "The remaining notes are on the crystal's structure and ground state.", "Without a U, the gap in r²SCAN+rVV10 of a compound with moments on an open d shell can be several times too narrow.", "r²SCAN+rVV10 can choose the wrong magnetic order, or give one to a crystal that really has none."], "caution": "Some of these results are doubtful; see the notes after them.", "structure": {"cell": {"a": 8.342, "b": 13.992, "c": 7.32, "beta": 103.71}, "sites": [["Mn", "2a", 0, 0, 0], ["C", "4e", 0.0877, 0.2185, -0.019], ["C", "4e", 0.1674, 0.5755, 0.9361], ["C", "4e", 0.2075, 0.595, 0.2521], ["C", "4e", 0.1743, 0.1968, 0.521], ["C", "4e", 0.3128, 0.1307, 0.1303], ["C", "4e", 0.3382, 0.1986, 0.6235], ["C", "4e", 0.4074, 0.2123, 0.1775], ["C", "4e", 0.435, 0.1086, 0.6739], ["N", "4e", 0.1166, 0.5406, 0.7887], ["N", "4e", 0.1949, 0.5785, 0.405], ["N", "4e", 0.1547, 0.1329, 0.0352], ["N", "4e", 0.2313, 0.6197, 0.0907], ["H", "4e", -0.0406, 0.218, 0.9043], ["H", "4e", 0.1153, 0.1296, 0.4715], ["H", "4e", 0.3637, 0.0602, 0.1705], ["H", "4e", 0.3789, 0.0642, 0.7651], ["H", "4e", 0.5654, 0.5668, 0.9525], ["H", "4e", 0.4377, 0.623, 0.7522], ["H", "4e", 0.4665, 0.7065, 0.2411]], "relaxed_in": "r²SCAN+rVV10", "starting_structure": "a measured one from the Crystallography Open Database"}, "values": {"neel_temperature_K": null, "mean_field_temperature_K": 7.5, "curie_weiss_temperature_K": -7.5, "model_keeps_the_order": true, "magnon_bandwidth_meV": 0.78, "fastest_magnon_speed_km_per_s": 0.86, "mean_spins_with_what_they_induce_μB": {"Mn": 5.0}, "chief_couplings": [{"pair": "Mn–Mn", "distance_Å": 7.32, "neighbours": 2, "spins": "opposed", "J_meV": -0.97}, {"pair": "Mn–Mn", "distance_Å": 8.34, "neighbours": 2, "spins": "parallel", "J_meV": 0.01}]}, "ground_state": {"method": "r²SCAN+rVV10", "program": "dft", "energy_above_hull_meV_per_atom": 220, "magnetic_order": "antiferromagnetic"}, "notes_on_the_results": {"notes": ["They are fitted to E = −Σ J e·e over pairs of unit vectors, so a positive J favours parallel spins. There are 3 couplings, out to 8.3 Å, which take in those of longer bonds. Of the couplings, 1 is too small to tell from none, and taken as none. The fit misses the energies by 0.00 meV per spin, where those energies span 2.0 meV per spin.", "All of one atom's couplings add up to: Mn +1.95 meV. In such a sum each counts as positive where it favours this order. In the model, parallel spins lie 1.9 meV per spin above this order, with the structure held.", "In the model this order is stable against every small turn, so no spiral, canting or other order lies lower.", "In a classical Monte Carlo (UppASD) it orders at 0.60 K, against 7.5 K in mean field. Its couplings of over a twentieth of the strongest join the spins only into chains. The Monte Carlo's figure then rests on what little holds the order together, and on the shape of the sample that was simulated, so it isn't given as a value. Whether and where the real crystal orders would also depend on quantum fluctuations and on the anisotropy, which is left out.", "The magnons are from linear spin-wave theory without anisotropy. The long waves' speed in the slowest direction couldn't be settled.", "The remaining notes are on the crystal's structure and ground state.", "The crystal's relaxation moved far from the starting structure.", "Its volume ends 8% smaller and its cell's a ends 12% shorter than in the measured structure from which it began. The calculation leaves out thermal and zero-point expansion.", "The spins lie 7.3 Å or more apart and hardly couple, so they would be paramagnetic at all but the lowest temperatures."]}, "run_times": {"this_property": ["r²SCAN+rVV10 single point, 11 runs (spin-polarised): from 13 s (78 atoms, 12 k-points) to 46 s (156 atoms, 12 k-points) on 16 vCPUs (AMD EPYC), summing to 5.9 min.", "UppASD, classical Heisenberg Monte Carlo temperature scan with the model's ground state and spin waves (4 spins and 8 couplings per cell, supercells of some thousands of spins): 17 s on 16 vCPUs (Intel Xeon).", "Together these used 99 vCPU-minutes."]}}